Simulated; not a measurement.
{"formula": "CuAlSe2", "space_group": "I-42d", "property": "barrier to an ion's migration", "of": {"ion": "Cu", "charge": 1, "mechanism": "vacancy", "path": "the easiest"}, "method": {"name": "r²SCAN in a supercell, on paths from nudged elastic bands in the learned potential PET-MAD", "program": "The DFT code, with UPET 0.3.1 and ASE 3.30 for the paths"}, "notes": ["The barrier is the least energy, above the lowest form of one isolated vacancy, at which the hops that were found join into an endless path. The energy to make the vacancy, its binding to other defects, and zero-point motion are left out.", "The supercell has 64 atoms and repeats every 11.2 Å, with the crystal's lattice held. The vacancy is made by removing Cu⁺, against a uniform background charge, so no polaron goes with it.", "The potential's own values, the neighbours at the saddle and the size corrections come from structures that the learned potential PET-MAD relaxed and DFT didn't. The potential was trained on r²SCAN, and has no notion of charge.", "Each energy has its own size correction, for the strain between the defect and its periodic copies, which the potential finds in a cell of 320 atoms.", "The search follows a limited number of forms and hops, and can miss a lower path.", "Fixed settings of the search for hops, unless a run says otherwise: BFGS relaxes the defect's forms to 0.015 eV/Å or for 150 steps, whichever comes first. A band starts with 5 to 9 images between its ends, and has springs of 1 eV/Å² and the improved tangent. FIRE moves it to 0.3 eV/Å or for 25 steps, and then, with its top image climbing and looser limits for the others, to 0.04 eV/Å or for 80 steps. A band that passes a resting place is split there. A top image that hasn't settled is then moved on its own, by BFGS. A hop is given up if its ends relax to other places, if over 0.12 eV/Å is left on its top image, or if an atom jumps over 2.2 Å between images. In a larger cell BFGS relaxes each form and saddle to 0.01 eV/Å or for 110 steps, with a saddle kept from moving along its band. Any band still running 120 minutes into the search is stopped, and so is any relaxation at 180 minutes.", "Fixed settings of DFT's correction of a hop: it takes up to 10 quasi-Newton steps, which start from the potential's force constants and move no atom over 0.2 Å. They end once the next is predicted to change the energy by under 0.02 eV, or 0.06 after the last that is allowed, and that change is added. A saddle whose first forces reach 0.15 eV/Å (rms) is also tested by a step off it, if any step is left.", "The remaining notes are on the crystal's structure and ground state.", "r²SCAN puts Cu's and Ag's filled d levels too high, so such a compound's gap is typically 0.6 to 1.1 eV too narrow, and can close."], "structure": {"cell": {"a": 5.595, "c": 11.049}, "sites": [["Cu", "4a", 0, 0, 0], ["Al", "4b", 0, 0, 0.5], ["Se", "8d", 0.2526, 0.25, 0.125]], "relaxed_in": "r²SCAN", "starting_structure": "a measured one from the Crystallography Open Database"}, "values": {"barrier_eV": 0.84, "path_crosses_the_crystal": "in all three directions", "hops_calculated_in_DFT": [{"between": "two Cu sites", "length_Å": 3.93, "direction": "along ⟨201⟩", "saddle_above_the_lowest_form_eV": 0.84}, {"between": "two Cu sites", "length_Å": 5.59, "direction": "along a", "saddle_above_the_lowest_form_eV": 0.99}], "neighbours_of_the_moving_ion": {"at_the_limiting_saddle": "3 Se at 2.36 to 2.72 Å, 2 more Se at 2.78 Å and 2 Al at 2.89 to 2.94 Å", "nearest_other_atom_there": "Se at 3.52 Å", "nearest_Se_there_had_they_not_moved": "2.17 to 2.88 Å", "nearest_Se_when_it_is_on_its_lattice_site": "4 at 2.42 Å"}, "size_correction_in_the_barrier_eV": -0.02, "by_the_learned_potential_alone": {"barrier_eV": 0.85, "energies_along_the_limiting_hop_without_size_correction_eV": [0.0, 0.17, 0.47, 0.75, 0.87, 0.72, 0.43, 0.17, 0.0], "limiting_hop_bows_by_Å": 0.8}}, "ground_state": {"method": "r²SCAN", "program": "dft", "energy_above_hull_meV_per_atom": 0, "magnetic_order": "none"}, "notes_on_the_results": {"notes": ["For the lowest vacancy, the limiting saddle and the other saddle, DFT's energy is that of a structure which the potential relaxed and DFT didn't, since DFT's forces on it were already small.", "On the potential's vacancy and saddle, r²SCAN found forces of 0.04 eV/Å (rms), so small that the energy to be gained by relaxing was only estimated.", "In the supercell the potential has 0.87 eV for the saddle that limits its own easiest path, and on the same structures, with no atom moved, a second potential, PET-OMat, has 0.79 eV."]}, "run_times": {"this_property": ["The learned potential PET-MAD, relaxations and nudged elastic bands for a vacancy's hops (63 atoms, at least 2 paths, minima and saddles relaxed again with 319 atoms): 1.9 min on 16 vCPUs (Intel Xeon).", "The learned potential PET-MAD, finite-difference Hessian to precondition DFT's steps, 3 runs (63 atoms): 46 to 61 s each on 4 vCPUs (AMD EPYC), summing to 2.8 min.", "r²SCAN single point, 3 runs (63 atoms, 1 k-point, charged cell): 26 to 33 s each on 4 vCPUs (AMD EPYC), summing to 88 s.", "Together these used 47 vCPU-minutes."]}}